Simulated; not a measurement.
{"material": "amorphous SiO₂/largely crystalline HfO₂ with an oxide layer of 75% Tl and 25% La", "family": "dipole layers between amorphous silica and largely crystalline hafnia", "design": {"dopant": "Tl", "codopant": "La", "share": 25}, "added_cations_1e14_per_cm2": {"La": 1.81, "Tl": 5.44}, "method": "Learned potentials made this structure. NEP89 quenched the two films, and PET-MAD relaxed them, and then, with every mass set to 25 u, melted the middle of the stack at 5000 K, held it at 3200 K for 4.5 ps, cooled it to 1400 K in 9 ps and then to 100 K, and relaxed it. r²SCAN at 500 eV (PAW, Γ point, dipole correction) then relaxed it for up to 12 steps, towards 0.12 eV/Å. Atoms tagged 0 stayed where the potentials put them, and those tagged 2 moved as one body. The undoped stacks' and crystalline oxides' values were calculated beforehand in the DFT code, with the same PAW files. A threshold shift is the vacuum step of a blank, which is the same stack with a layer of HfO₂, less this stack's.", "check_against_measurements": "This method missed its check: for six elements, differences between mean shifts were 0.32 V off, where 0.25 was allowed and predicting no change gives 0.44. That supports a large change's direction, and not its size. The other quantities are unchecked. No measured shift was compared for Tl.", "limits": "There is no silicon channel, gate metal or fixed charge, and the layer was put at the interface by hand. The potentials have no explicit long-range electrostatics. PET-MAD's energies favour large dipoles more than r²SCAN's do, so it probably exaggerates differences between layers. The slab's free faces can set its gap. The melt's height is fixed by an assumed volume for each oxide, which the added thickness mostly repeats.", "note": "This is one small glass. Its step scatters from glass to glass by 0.6 to 1.2 V, depending on the layer, so only the mean of many is a prediction. A state's shares are as the DFT code divides it among the atoms, and another division would give other shares.", "zero_of_the_shifts": "The blank only adds HfO₂ to HfO₂, which should shift nothing, yet its vacuum step lies 0.26 ± 0.05 V from that of the stack with no layer, for an unknown cause. So the zero of these shifts is unsure by about that much, and those from the blank were mostly more negative than the measured ones.", "threshold_shift_of_all_cells_V": {"mean": -1.09, "standard_error": 0.087, "cells": 125, "mean_from_the_stack_with_no_layer": -0.82}, "r2SCAN": {"vacuum_step_hafnia_less_silica_eV": 1.425, "slab_gap_eV": 2.618, "highest_filled_state_shares": {"O": 0.72, "Si": 0.02, "Hf": 0.02, "Tl": 0.23, "La": 0.01}, "lowest_empty_state_shares": {"O": 0.41, "Si": 0.04, "Hf": 0.0, "Tl": 0.55, "La": 0.0}, "threshold_shift_V": -3.279, "largest_force_left_eV_per_angstrom": 0.105, "dopants": {"La": {"effective_coordination_number": 5.01, "oxygen_bond_angstrom": 2.429, "share_of_its_oxygens_on_Si": 0.08, "share_of_its_oxygens_on_Hf": 1.0}, "Tl": {"effective_coordination_number": 3.71, "oxygen_bond_angstrom": 2.654, "share_of_its_oxygens_on_Si": 0.74, "share_of_its_oxygens_on_Hf": 0.33}}, "Si_O_Si_bridges": 45, "oxygens_on_one_Si": 7, "O_O_bonds": 0}, "structure_from_the_learned_potentials": {"cell_angstrom": [10.5, 10.5, 29.0], "elements": "O O O O O O O O O O Si O O Si O Si O Si Si Si O O Si O Si Si O O O O O O O O O Si Si Si Si O O O O Si Si Si Si O O O O O O Si O Si Si Si O Si Si O O O Si O O O O O O O Hf O O Hf O O O Hf Hf O Hf O Hf Hf Hf Hf O Hf O O Hf O O O Hf Hf Hf O O O O O O O O O O O O Hf Hf O Hf Hf O O O Hf O O Hf O O O O O Hf O O O O O O Hf O O Hf O O O O Hf Tl Tl La O O Tl O Tl La Tl O O O Tl", "tags": "00000010100110011001011100111000000101111111001101010010101110101011111111121122221111221121212211222221111222121122121111112121212212212211222211111111111111", "positions_angstrom": [[5.554, 1.892, 6.157], [6.562, 4.452, 5.649], [10.26, 9.547, 7.594], [0.335, 1.472, 8.713], [4.855, 10.169, 7.522], [3.696, 0.195, 5.181], [0.102, 4.145, 9.956], [0.95, 10.071, 5.268], [1.008, 8.888, 12.559], [6.982, 8.707, 7.622], [5.445, 3.518, 6.451], [1.668, 8.273, 15.023], [4.412, 0.731, 11.328], [2.313, 3.588, 6.085], [0.058, 5.784, 7.86], [4.788, 6.666, 9.828], [3.482, 9.265, 13.424], [0.138, 5.9, 6.246], [1.889, 1.726, 8.317], [5.03, 9.144, 13.932], [4.656, 7.613, 8.427], [4.745, 7.535, 11.228], [2.188, 8.298, 13.504], [7.82, 3.695, 9.684], [2.177, 0.62, 5.641], [10.296, 10.442, 8.923], [9.164, 4.606, 12.367], [5.957, 9.592, 12.666], [9.226, 2.45, 11.178], [8.821, 9.131, 5.564], [3.919, 3.954, 5.993], [5.776, 3.847, 8.041], [0.394, 7.495, 5.896], [2.238, 0.575, 7.249], [6.264, 9.827, 5.381], [5.775, 10.415, 11.278], [7.304, 8.705, 6.009], [3.07, 1.664, 11.228], [10.485, 5.747, 9.529], [8.44, 4.16, 14.956], [8.823, 0.278, 9.509], [6.137, 5.802, 9.766], [2.595, 6.844, 12.839], [3.831, 6.314, 11.948], [7.601, 5.665, 6.091], [6.919, 4.729, 8.845], [8.652, 0.985, 11.015], [5.216, 9.996, 15.277], [7.612, 5.646, 7.714], [4.833, 5.466, 12.896], [9.173, 5.46, 5.645], [9.647, 0.085, 11.973], [2.057, 3.175, 7.632], [10.387, 9.056, 6.052], [0.714, 9.752, 10.05], [5.102, 0.3, 6.037], [5.874, 6.09, 14.01], [5.566, 8.991, 8.387], [8.946, 5.79, 10.138], [0.697, 10.167, 11.66], [9.129, 4.078, 10.786], [7.103, 7.134, 5.554], [5.354, 7.598, 14.263], [1.957, 2.213, 5.218], [8.796, 5.256, 13.82], [1.336, 4.87, 5.735], [5.86, 9.524, 9.886], [9.915, 6.243, 14.436], [3.168, 3.041, 11.953], [0.9, 6.864, 10.119], [2.812, 1.639, 9.595], [7.084, 0.877, 11.304], [6.394, 2.62, 18.887], [1.665, 1.822, 20.166], [8.45, 6.747, 20.08], [1.323, 7.092, 22.287], [4.755, 7.029, 20.248], [9.889, 6.309, 17.712], [8.322, 5.726, 23.763], [10.073, 4.427, 23.392], [4.825, 1.843, 22.29], [4.825, 5.723, 23.759], [10.33, 5.903, 19.634], [0.427, 0.763, 17.194], [0.631, 6.72, 16.065], [5.377, 9.28, 17.294], [6.571, 9.676, 23.389], [6.575, 4.43, 23.39], [3.575, 5.698, 10.4], [6.906, 10.177, 19.823], [6.571, 8.203, 21.997], [1.847, 7.594, 17.531], [1.322, 1.841, 22.291], [3.013, 5.549, 18.94], [1.321, 8.532, 23.812], [8.32, 0.474, 23.766], [3.098, 7.749, 19.176], [8.481, 8.067, 17.861], [10.07, 9.677, 23.39], [3.074, 2.953, 22.005], [10.073, 2.953, 22.004], [8.32, 8.533, 23.809], [4.826, 3.283, 23.816], [6.653, 8.345, 18.94], [1.276, 7.089, 20.182], [3.252, 2.808, 18.333], [4.861, 1.78, 20.176], [4.819, 0.474, 23.762], [10.073, 8.203, 22.0], [3.072, 8.204, 22.0], [7.258, 8.836, 16.532], [8.322, 7.091, 22.284], [2.62, 3.84, 19.853], [1.782, 0.82, 11.865], [4.822, 7.092, 22.285], [3.074, 4.427, 23.392], [0.66, 4.126, 19.548], [1.323, 5.722, 23.76], [4.414, 7.559, 17.527], [6.466, 6.261, 19.601], [10.077, 8.681, 16.671], [6.286, 0.582, 18.157], [1.462, 9.59, 17.098], [8.23, 3.284, 18.082], [8.323, 3.284, 23.816], [8.74, 9.738, 19.094], [10.07, 5.674, 21.804], [3.404, 0.036, 17.2], [8.323, 1.84, 22.291], [7.88, 1.623, 20.113], [1.322, 3.281, 23.819], [3.065, 0.425, 21.805], [5.758, 4.442, 19.37], [3.073, 5.676, 21.805], [10.068, 0.425, 21.806], [3.275, 0.717, 19.251], [4.822, 8.531, 23.813], [6.57, 0.425, 21.805], [7.398, 4.426, 16.632], [4.518, 9.584, 19.395], [1.32, 0.473, 23.764], [6.574, 5.675, 21.802], [6.575, 2.954, 22.002], [3.071, 9.678, 23.39], [8.445, 7.749, 11.544], [4.025, 1.754, 15.54], [3.885, 5.07, 16.907], [1.903, 9.629, 19.083], [1.921, 5.276, 15.848], [1.432, 3.658, 13.444], [7.251, 6.142, 17.679], [9.145, 2.88, 7.535], [10.019, 1.604, 19.056], [2.022, 7.961, 8.456], [7.411, 6.117, 13.463], [5.852, 3.205, 16.986], [5.81, 5.258, 15.369], [8.719, 0.076, 15.469]]}, "structure_after_r2SCAN": {"cell_angstrom": [10.5, 10.5, 29.0], "elements": "O O O O O O O O O O Si O O Si O Si O Si Si Si O O Si O Si Si O O O O O O O O O Si Si Si Si O O O O Si Si Si Si O O O O O O Si O Si Si Si O Si Si O O O Si O O O O O O O Hf O O Hf O O O Hf Hf O Hf O Hf Hf Hf Hf O Hf O O Hf O O O Hf Hf Hf O O O O O O O O O O O O Hf Hf O Hf Hf O O O Hf O O Hf O O O O O Hf O O O O O O Hf O O Hf O O O O Hf Tl Tl La O O Tl O Tl La Tl O O O Tl", "tags": "00000010100110011001011100111000000101111111001101010010101110101011111111121122221111221121212211222221111222121122121111112121212212212211222211111111111111", "positions_angstrom": [[5.554, 1.892, 6.157], [6.562, 4.452, 5.649], [10.26, 9.547, 7.594], [0.335, 1.472, 8.713], [4.855, 10.169, 7.522], [3.696, 0.195, 5.181], [0.069, 4.04, 9.824], [0.95, 10.071, 5.268], [0.888, 8.642, 12.452], [6.982, 8.707, 7.622], [5.445, 3.518, 6.451], [1.464, 7.747, 14.852], [4.441, 0.752, 11.372], [2.313, 3.588, 6.085], [0.058, 5.784, 7.86], [4.747, 6.589, 9.76], [3.32, 8.854, 13.303], [0.138, 5.9, 6.246], [1.889, 1.726, 8.317], [4.871, 8.724, 13.79], [4.656, 7.613, 8.427], [4.505, 7.347, 11.182], [2.02, 7.894, 13.36], [7.795, 3.602, 9.59], [2.177, 0.62, 5.641], [10.296, 10.442, 8.923], [9.099, 4.34, 12.233], [5.809, 9.332, 12.597], [9.23, 2.28, 10.994], [8.821, 9.131, 5.564], [3.919, 3.954, 5.993], [5.776, 3.847, 8.041], [0.394, 7.495, 5.896], [2.238, 0.575, 7.249], [6.264, 9.827, 5.381], [5.729, 10.316, 11.32], [7.304, 8.705, 6.009], [3.025, 1.58, 11.248], [10.45, 5.668, 9.518], [8.284, 3.714, 14.729], [8.798, 0.16, 9.483], [6.149, 5.805, 9.762], [2.378, 6.464, 12.627], [3.631, 5.989, 11.732], [7.601, 5.665, 6.091], [6.919, 4.729, 8.845], [8.638, 0.825, 11.006], [5.049, 9.51, 15.163], [7.612, 5.646, 7.714], [4.66, 5.109, 12.605], [9.173, 5.46, 5.645], [9.669, -0.036, 11.946], [2.057, 3.175, 7.632], [10.387, 9.056, 6.052], [0.721, 9.697, 10.003], [5.102, 0.3, 6.037], [5.656, 5.639, 13.793], [5.566, 8.991, 8.387], [8.918, 5.685, 10.112], [0.704, 9.998, 11.637], [9.115, 3.915, 10.666], [7.103, 7.134, 5.554], [5.191, 7.166, 14.056], [1.957, 2.213, 5.218], [8.581, 4.879, 13.665], [1.336, 4.87, 5.735], [5.807, 9.487, 9.894], [9.649, 5.937, 14.223], [2.923, 2.961, 11.955], [0.868, 6.764, 10.145], [2.793, 1.563, 9.602], [7.099, 0.691, 11.404], [6.108, 1.86, 18.563], [1.403, 1.074, 19.891], [8.186, 5.97, 19.792], [1.054, 6.285, 22.0], [4.476, 6.248, 19.966], [9.645, 5.575, 17.433], [8.054, 4.919, 23.475], [9.804, 3.62, 23.104], [4.556, 1.036, 22.002], [4.556, 4.916, 23.472], [10.056, 5.121, 19.36], [0.158, 0.102, 16.93], [0.407, 6.1, 15.869], [5.112, 8.526, 17.066], [6.302, 8.869, 23.102], [6.307, 3.623, 23.102], [3.536, 5.513, 10.108], [6.645, 9.436, 19.552], [6.302, 7.396, 21.71], [1.597, 6.902, 17.288], [1.053, 1.034, 22.004], [2.712, 4.794, 18.653], [1.053, 7.725, 23.525], [8.052, -0.333, 23.479], [2.823, 7.013, 18.943], [8.216, 7.321, 17.618], [9.802, 8.87, 23.102], [2.805, 2.146, 21.718], [9.804, 2.146, 21.716], [8.051, 7.726, 23.522], [4.557, 2.476, 23.529], [6.382, 7.593, 18.687], [0.994, 6.307, 19.897], [3.036, 2.058, 18.088], [4.628, 0.991, 19.895], [4.55, -0.333, 23.474], [9.804, 7.396, 21.712], [2.804, 7.397, 21.712], [6.988, 8.051, 16.274], [8.053, 6.284, 21.997], [2.36, 3.093, 19.586], [1.851, 0.572, 11.878], [4.553, 6.284, 21.998], [2.805, 3.62, 23.104], [0.384, 3.351, 19.226], [1.055, 4.915, 23.473], [4.142, 6.797, 17.267], [6.19, 5.504, 19.34], [9.813, 7.989, 16.454], [6.01, -0.167, 17.872], [1.178, 8.924, 16.893], [7.948, 2.568, 17.777], [8.055, 2.477, 23.529], [8.462, 9.004, 18.807], [9.801, 4.867, 21.517], [3.109, -0.69, 16.966], [8.054, 1.034, 22.004], [7.59, 0.888, 19.819], [1.053, 2.474, 23.532], [2.796, -0.382, 21.518], [5.466, 3.693, 19.034], [2.804, 4.869, 21.518], [9.8, -0.382, 21.519], [3.003, -0.036, 19.018], [4.553, 7.724, 23.526], [6.301, -0.382, 21.518], [7.132, 3.746, 16.361], [4.24, 8.814, 19.118], [1.051, -0.334, 23.476], [6.306, 4.868, 21.515], [6.307, 2.147, 21.715], [2.802, 8.872, 23.103], [8.593, 7.542, 11.867], [3.667, 1.091, 15.418], [3.655, 4.382, 16.653], [1.621, 8.898, 18.867], [1.679, 4.647, 15.502], [1.072, 3.02, 13.591], [6.985, 5.401, 17.427], [9.103, 2.803, 7.485], [9.746, 0.946, 18.787], [2.001, 7.888, 8.525], [7.192, 5.673, 13.252], [5.587, 2.501, 16.642], [5.575, 4.715, 15.088], [8.395, -0.642, 15.311]]}, "run_times": ["melt and quench of 2 cells with the learned potential PET-MAD, 64 runs (158 atoms): 2,806 to 4,915 s each on 4 vCPUs (AMD EPYC, Intel Xeon).", "r²SCAN relaxation, 125 runs (158 atoms): 82 to 870 s each on 16 vCPUs (AMD EPYC, Intel Xeon).", "HSE06 single point, 4 runs (158 atoms): 416 to 994 s each on 16 vCPUs (AMD EPYC, Intel Xeon)."]}